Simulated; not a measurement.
{"material": "amorphous Sr₀.₇Hf₀.₃O₁.₃ on Si", "family": "amorphous insulators on silicon, germanium and other cubic channels", "design": {"channel": "Si", "host": "Sr", "guest": "Hf", "share": 0.3, "nitrogen": 0}, "what": "one periodic stack of amorphous Sr₀.₇Hf₀.₃O₁.₃ and Si(001), with two interfaces", "formula": "Hf14Sr33O77Si88", "method": "A stack is periodic, with two abrupt interfaces on Si(001), and has no native oxide, interlayer, hydrogen or fixed charge. The insulator has just enough extra anions to take the electrons of the faces' cut bonds. The insulator was melted and quenched between the faces by the learned potential PET-MAD, with every mass set to 25 u, under restraints that keep the channel whole, its back bonds free of anions, the anions apart and the film unpolarised. Then r²SCAN relaxed it for up to about eight steps at one k-point, with the channel's inner planes held, and lined up the two sides by the potentials at their atoms. The insulator's edges are medians over 6 cells of the glass alone, which PET-MAD quenched and r²SCAN relaxed. They are from PBE0 with 1/ε∞ of exact exchange, in one snapshot of PET-MAD's zero-point and 300 K vibrations. The channel's edges are HSE06's at r²SCAN's lattice, with the valence edge raised as spin–orbit coupling raises r²SCAN's. The code is our DFT code, but for the channel's lattice and spin–orbit shift and the glass's ε∞, which are VASP's.", "check_against_measurements": {"summary": "This method failed its check, against internal photoemission from one group on 12 channels and photoemission from seven groups on silicon. Between channels, a change in the insulator's conduction edge over the channel's valence edge was 0.68 eV off (root mean square), where 0.5 was allowed and predicting no change gives 0.70. A change of insulator was 0.69 eV off for electrons, against 0.64, and 0.87 for holes, against 0.92. Without silica, both were about twice as far off as predicting no change. Against internal photoemission, the conduction edges of insulators other than silica lay 0.5 eV too low on silicon, on average, and 0.5 eV too high on germanium. Barriers for holes were 0.7 eV too high on average, and Al₂O₃'s and HfO₂'s on silicon 0.9 to 2.3 eV too high. Nine of the alloy channels weren't compared, SiGe among them. The channel's gap, which the barrier for electrons subtracts, is unchecked, as are the density, the permittivity and the bonds.", "properties": {}}, "caveats": ["The potential feels no long-range field, and it sets where the ions near the interface end up, and so the interface's dipole. Melting eight pairs again in r²SCAN moved their mean barriers by up to 0.7 eV, and the standard errors leave that out.", "A stack has a gap if r²SCAN gives it over 0.3 eV at its one k-point. The others are averaged in, and the mean is unsound if they are the majority.", "By our own rule, a cell is partly crystallised if its cations' strongest Bragg peak is over half a perfect crystal's. Glassy ones have 0.15 to 0.4 of it, and some lie between.", "The hybrid's gaps of these glasses can miss those of real films by about 2 eV either way. Silica's is 9.9 eV against a measured 8.9 (Afanas'ev and Stesmans, 2000)."], "this_stack": {"electron_barrier_ev": 1.17, "hole_barrier_ev": 3.036, "r2scan_gap_at_one_k_point_ev": 0.787}, "mean_of_all_stacks": {"electron_barrier_ev": 1.361, "hole_barrier_ev": 2.845, "percent_with_a_gap": 100.0}, "partly_crystallised": false, "strongest_bragg_peak_of_the_cations": 0.199, "mean_atom_of_the_channel_faces": {"bonds_to_insulator_anions": 2.062, "bonds_to_insulator_cations": 0.0, "bonds_along_the_face": 0.0, "share_with_under_four_bonds": 0.0}, "largest_force_left_ev_angstrom": 0.409, "quench_ps": 13.8, "structure_from_learned_potential": {"lattice_angstrom": [[10.88, 0.0, 0.0], [0.0, 10.88, 0.0], [0.0, 0.0, 36.143]], "sites_fractional": [["Si", 0.9718, 0.981, 0.3709], ["Si", 0.2655, 0.2671, 0.3767], ["Si", 0.9841, 0.4779, 0.3786], ["Si", 0.2632, 0.7704, 0.379], ["Si", 0.4857, 0.9776, 0.3743], ["Si", 0.7646, 0.2691, 0.3774], ["Si", 0.4774, 0.4767, 0.3806], ["Si", 0.7594, 0.7702, 0.3761], ["Si", 0.1241, 0.3744, 0.3391], ["Si", 0.3739, 0.1239, 0.3396], ["Si", 0.1264, 0.8742, 0.3382], ["Si", 0.3724, 0.6232, 0.3427], ["Si", 0.6205, 0.3767, 0.3409], ["Si", 0.8651, 0.127, 0.3366], ["Si", 0.6217, 0.8704, 0.336], ["Si", 0.8744, 0.6238, 0.3418], ["Si", 0.9997, 0.2491, 0.301], ["Si", 0.2492, 0.0016, 0.3009], ["Si", 0.9989, 0.7464, 0.302], ["Si", 0.2493, 0.5017, 0.3022], ["Si", 0.5007, 0.2492, 0.3019], ["Si", 0.7452, 0.9989, 0.2996], ["Si", 0.4949, 0.7431, 0.3013], ["Si", 0.7485, 0.5006, 0.3026], ["Si", 0.125, 0.125, 0.2634], ["Si", 0.375, 0.375, 0.2634], ["Si", 0.125, 0.625, 0.2634], ["Si", 0.375, 0.875, 0.2634], ["Si", 0.625, 0.125, 0.2634], ["Si", 0.875, 0.375, 0.2634], ["Si", 0.625, 0.625, 0.2634], ["Si", 0.875, 0.875, 0.2634], ["Si", 0.0, 0.0, 0.2258], ["Si", 0.25, 0.25, 0.2258], ["Si", 0.0, 0.5, 0.2258], ["Si", 0.25, 0.75, 0.2258], ["Si", 0.5, 0.0, 0.2258], ["Si", 0.75, 0.25, 0.2258], ["Si", 0.5, 0.5, 0.2258], ["Si", 0.75, 0.75, 0.2258], ["Si", 0.125, 0.375, 0.1881], ["Si", 0.375, 0.125, 0.1881], ["Si", 0.125, 0.875, 0.1881], ["Si", 0.375, 0.625, 0.1881], ["Si", 0.625, 0.375, 0.1881], ["Si", 0.875, 0.125, 0.1881], ["Si", 0.625, 0.875, 0.1881], ["Si", 0.875, 0.625, 0.1881], ["Si", 0.0, 0.25, 0.1505], ["Si", 0.25, 0.0, 0.1505], ["Si", 0.0, 0.75, 0.1505], ["Si", 0.25, 0.5, 0.1505], ["Si", 0.5, 0.25, 0.1505], ["Si", 0.75, 0.0, 0.1505], ["Si", 0.5, 0.75, 0.1505], ["Si", 0.75, 0.5, 0.1505], ["Si", 0.125, 0.125, 0.1129], ["Si", 0.375, 0.375, 0.1129], ["Si", 0.125, 0.625, 0.1129], ["Si", 0.375, 0.875, 0.1129], ["Si", 0.625, 0.125, 0.1129], ["Si", 0.875, 0.375, 0.1129], ["Si", 0.625, 0.625, 0.1129], ["Si", 0.875, 0.875, 0.1129], ["Si", 0.0088, 0.9879, 0.0756], ["Si", 0.25, 0.2514, 0.0765], ["Si", 0.9989, 0.5018, 0.0742], ["Si", 0.2497, 0.7476, 0.0733], ["Si", 0.5027, 0.9997, 0.0742], ["Si", 0.7489, 0.2492, 0.075], ["Si", 0.5016, 0.4982, 0.075], ["Si", 0.7546, 0.7494, 0.0737], ["Si", 0.1314, 0.3769, 0.0377], ["Si", 0.3738, 0.1286, 0.0388], ["Si", 0.1206, 0.8594, 0.0325], ["Si", 0.3813, 0.6256, 0.0363], ["Si", 0.6232, 0.3716, 0.036], ["Si", 0.8825, 0.1188, 0.0426], ["Si", 0.633, 0.8822, 0.0351], ["Si", 0.8857, 0.6318, 0.035], ["Si", 0.0254, 0.2191, 0.0065], ["Si", 0.2374, 0.0146, 0.0022], ["Si", 0.9863, 0.796, 0.9764], ["Si", 0.2695, 0.488, 0.9985], ["Si", 0.4693, 0.2729, 0.9992], ["Si", 0.7807, 0.9991, 0.9989], ["Si", 0.5282, 0.7339, 0.9993], ["Si", 0.7384, 0.515, 0.002], ["O", 0.8854, 0.7927, 0.6479], ["O", 0.3075, 0.1692, 0.7112], ["O", 0.5996, 0.3439, 0.7444], ["Hf", 0.3093, 0.0779, 0.8368], ["O", 0.022, 0.5636, 0.544], ["Sr", 0.5326, 0.001, 0.9364], ["O", 0.6238, 0.7368, 0.7987], ["O", 0.7406, 0.226, 0.4191], ["O", 0.3647, 0.3762, 0.9826], ["O", 0.1927, 0.216, 0.924], ["Hf", 0.2766, 0.0678, 0.5156], ["O", 0.9628, 0.0617, 0.9096], ["O", 0.929, 0.6935, 0.9479], ["O", 0.9233, 0.4803, 0.8287], ["O", 0.7791, 0.6863, 0.5633], ["Hf", 0.6466, 0.3639, 0.6922], ["O", 0.8543, 0.6576, 0.4905], ["O", 0.1461, 0.0566, 0.5555], ["O", 0.1331, 0.1005, 0.4843], ["O", 0.5066, 0.6417, 0.8822], ["O", 0.8662, 0.1442, 0.559], ["O", 0.9481, 0.0953, 0.6544], ["O", 0.9525, 0.2726, 0.971], ["Sr", 0.4874, 0.0497, 0.691], ["O", 0.8725, 0.8935, 0.9823], ["O", 0.0848, 0.8656, 0.9472], ["O", 0.1436, 0.8383, 0.6195], ["Sr", 0.8085, 0.2182, 0.6201], ["Sr", 0.03, 0.2519, 0.6941], ["Sr", 0.6151, 0.1371, 0.8479], ["Sr", 0.8694, 0.9561, 0.6999], ["Sr", 0.7144, 0.542, 0.4516], ["O", 0.5506, 0.0148, 0.4124], ["Sr", 0.2445, 0.6761, 0.7349], ["O", 0.6462, 0.4113, 0.8485], ["Hf", 0.7498, 0.784, 0.5136], ["O", 0.2178, 0.2216, 0.4168], ["O", 0.7506, 0.7288, 0.8688], ["Sr", 0.9983, 0.2503, 0.4383], ["Sr", 0.3723, 0.2942, 0.7674], ["O", 0.006, 0.0433, 0.4101], ["Sr", 0.8542, 0.6845, 0.8123], ["O", 0.3922, 0.1996, 0.5063], ["O", 0.2119, 0.2196, 0.823], ["Sr", 0.1527, 0.4862, 0.8377], ["Sr", 0.0007, 0.4792, 0.9462], ["Sr", 0.7025, 0.199, 0.5111], ["Hf", 0.5702, 0.7826, 0.8506], ["Hf", 0.1865, 0.8003, 0.8309], ["O", 0.5929, 0.6945, 0.4998], ["Sr", 0.2853, 0.7289, 0.9263], ["O", 0.1579, 0.6867, 0.8743], ["O", 0.3893, 0.8308, 0.8356], ["O", 0.4968, 0.7794, 0.9575], ["Hf", 0.4845, 0.485, 0.855], ["O", 0.8832, 0.1338, 0.4819], ["O", 0.7597, 0.4114, 0.507], ["Hf", 0.0547, 0.7519, 0.6586], ["O", 0.4515, 0.1091, 0.8034], ["O", 0.3342, 0.9074, 0.4958], ["O", 0.3587, 0.4148, 0.8884], ["Hf", 0.9768, 0.0641, 0.5235], ["O", 0.1197, 0.1093, 0.9895], ["O", 0.5186, 0.5065, 0.4223], ["Hf", 0.8448, 0.5235, 0.5421], ["O", 0.9208, 0.8922, 0.5243], ["O", 0.639, 0.5395, 0.6839], ["O", 0.722, 0.2324, 0.8953], ["Hf", 0.8236, 0.3526, 0.8534], ["Sr", 0.5327, 0.5625, 0.7524], ["Sr", 0.1313, 0.0676, 0.6213], ["O", 0.3763, 0.8623, 0.7248], ["O", 0.375, 0.8767, 0.3889], ["Sr", 0.6915, 0.6418, 0.9266], ["O", 0.1707, 0.6653, 0.796], ["Sr", 0.2098, 0.992, 0.4301], ["O", 0.6322, 0.6238, 0.9928], ["O", 0.0265, 0.4945, 0.4211], ["O", 0.7399, 0.0805, 0.9628], ["Sr", 0.3398, 0.344, 0.6711], ["O", 0.0795, 0.8133, 0.709], ["O", 0.2961, 0.9898, 0.9604], ["O", 0.6988, 0.7428, 0.4158], ["O", 0.6802, 0.935, 0.49], ["O", 0.3479, 0.4822, 0.7232], ["O", 0.002, 0.8517, 0.8289], ["Sr", 0.7949, 0.592, 0.6385], ["Sr", 0.3616, 0.3737, 0.4615], ["Sr", 0.5157, 0.8378, 0.4521], ["O", 0.0385, 0.5758, 0.6474], ["Sr", 0.0894, 0.6305, 0.4692], ["O", 0.8227, 0.2075, 0.8207], ["Sr", 0.7722, 0.0115, 0.4344], ["O", 0.2837, 0.5529, 0.4897], ["O", 0.8775, 0.37, 0.3836], ["Sr", 0.1931, 0.992, 0.7352], ["Sr", 0.9386, 0.8326, 0.8917], ["O", 0.9775, 0.1008, 0.7444], ["O", 0.552, 0.2523, 0.6595], ["O", 0.8486, 0.4325, 0.5911], ["O", 0.16, 0.2832, 0.6378], ["Hf", 0.1412, 0.0388, 0.9256], ["Sr", 0.0141, 0.0788, 0.8125], ["O", 0.7779, 0.4688, 0.9614], ["Sr", 0.5085, 0.9139, 0.7722], ["O", 0.2122, 0.9694, 0.8013], ["Hf", 0.8554, 0.1956, 0.9281], ["O", 0.4147, 0.1465, 0.8845], ["O", 0.2017, 0.9748, 0.8786], ["Sr", 0.3872, 0.6914, 0.5229], ["O", 0.937, 0.3367, 0.8971], ["O", 0.8677, 0.8763, 0.3835], ["O", 0.3689, 0.3718, 0.388], ["O", 0.1986, 0.7552, 0.4188], ["O", 0.6637, 0.0193, 0.7286], ["O", 0.2105, 0.5519, 0.9626], ["Hf", 0.3597, 0.2691, 0.9203], ["O", 0.6004, 0.9406, 0.875], ["Sr", 0.7696, 0.1912, 0.7553], ["Sr", 0.9945, 0.7733, 0.5736], ["Sr", 0.0765, 0.4358, 0.5992], ["O", 0.4918, 0.2121, 0.9583], ["O", 0.818, 0.316, 0.6865], ["O", 0.4071, 0.4854, 0.8077]]}, "structure_after_r2scan": {"lattice_angstrom": [[10.88, 0.0, 0.0], [0.0, 10.88, 0.0], [0.0, 0.0, 36.143]], "sites_fractional": [["Si", 0.9768, 0.9821, 0.3707], ["Si", 0.2678, 0.2687, 0.3769], ["Si", 0.9831, 0.473, 0.3783], ["Si", 0.2679, 0.7726, 0.3782], ["Si", 0.4913, 0.9792, 0.3743], ["Si", 0.7638, 0.2644, 0.3796], ["Si", 0.4796, 0.4781, 0.3801], ["Si", 0.7639, 0.7709, 0.3748], ["Si", 0.1244, 0.3726, 0.3393], ["Si", 0.3765, 0.125, 0.3401], ["Si", 0.1301, 0.8754, 0.3379], ["Si", 0.3743, 0.6233, 0.3425], ["Si", 0.6226, 0.3741, 0.3417], ["Si", 0.8665, 0.1269, 0.3374], ["Si", 0.624, 0.8708, 0.3356], ["Si", 0.8766, 0.6212, 0.3418], ["Si", 0.9993, 0.2489, 0.301], ["Si", 0.2517, 0.0033, 0.3008], ["Si", 0.9998, 0.7469, 0.302], ["Si", 0.2495, 0.5014, 0.3022], ["Si", 0.5015, 0.2499, 0.3019], ["Si", 0.7469, 0.0002, 0.2996], ["Si", 0.4958, 0.744, 0.301], ["Si", 0.749, 0.4991, 0.3027], ["Si", 0.125, 0.125, 0.2634], ["Si", 0.375, 0.375, 0.2634], ["Si", 0.125, 0.625, 0.2634], ["Si", 0.375, 0.875, 0.2634], ["Si", 0.625, 0.125, 0.2634], ["Si", 0.875, 0.375, 0.2634], ["Si", 0.625, 0.625, 0.2634], ["Si", 0.875, 0.875, 0.2634], ["Si", 0.0, 0.0, 0.2258], ["Si", 0.25, 0.25, 0.2258], ["Si", 0.0, 0.5, 0.2258], ["Si", 0.25, 0.75, 0.2258], ["Si", 0.5, 0.0, 0.2258], ["Si", 0.75, 0.25, 0.2258], ["Si", 0.5, 0.5, 0.2258], ["Si", 0.75, 0.75, 0.2258], ["Si", 0.125, 0.375, 0.1881], ["Si", 0.375, 0.125, 0.1881], ["Si", 0.125, 0.875, 0.1881], ["Si", 0.375, 0.625, 0.1881], ["Si", 0.625, 0.375, 0.1881], ["Si", 0.875, 0.125, 0.1881], ["Si", 0.625, 0.875, 0.1881], ["Si", 0.875, 0.625, 0.1881], ["Si", 0.0, 0.25, 0.1505], ["Si", 0.25, 0.0, 0.1505], ["Si", 0.0, 0.75, 0.1505], ["Si", 0.25, 0.5, 0.1505], ["Si", 0.5, 0.25, 0.1505], ["Si", 0.75, 0.0, 0.1505], ["Si", 0.5, 0.75, 0.1505], ["Si", 0.75, 0.5, 0.1505], ["Si", 0.125, 0.125, 0.1129], ["Si", 0.375, 0.375, 0.1129], ["Si", 0.125, 0.625, 0.1129], ["Si", 0.375, 0.875, 0.1129], ["Si", 0.625, 0.125, 0.1129], ["Si", 0.875, 0.375, 0.1129], ["Si", 0.625, 0.625, 0.1129], ["Si", 0.875, 0.875, 0.1129], ["Si", 0.0082, 0.989, 0.0756], ["Si", 0.2513, 0.2509, 0.0768], ["Si", 0.9976, 0.5026, 0.0745], ["Si", 0.2485, 0.7486, 0.0729], ["Si", 0.5029, 0.9989, 0.0742], ["Si", 0.749, 0.2498, 0.0757], ["Si", 0.502, 0.4984, 0.0757], ["Si", 0.7557, 0.7481, 0.0734], ["Si", 0.1359, 0.3814, 0.039], ["Si", 0.3743, 0.1285, 0.0388], ["Si", 0.1206, 0.8644, 0.0315], ["Si", 0.3857, 0.6282, 0.0372], ["Si", 0.6225, 0.3713, 0.0371], ["Si", 0.8852, 0.1245, 0.0431], ["Si", 0.6354, 0.8844, 0.0348], ["Si", 0.8875, 0.6317, 0.0341], ["Si", 0.0304, 0.2265, 0.0077], ["Si", 0.2367, 0.0195, 0.0015], ["Si", 0.9866, 0.8103, 0.9772], ["Si", 0.2753, 0.492, 0.9997], ["Si", 0.4696, 0.2749, 0.0006], ["Si", 0.7807, 0.0097, 0.9996], ["Si", 0.5339, 0.7309, 0.9993], ["Si", 0.7392, 0.5106, 0.0034], ["O", 0.8376, 0.7829, 0.6605], ["O", 0.3098, 0.1541, 0.7153], ["O", 0.5937, 0.3499, 0.7414], ["Hf", 0.3259, 0.0691, 0.839], ["O", 0.0053, 0.5236, 0.5415], ["Sr", 0.5321, 0.9978, 0.9417], ["O", 0.6408, 0.7694, 0.8046], ["O", 0.7421, 0.2202, 0.422], ["O", 0.3697, 0.3807, 0.9833], ["O", 0.2031, 0.2288, 0.9237], ["Hf", 0.2913, 0.067, 0.5139], ["O", 0.9539, 0.1, 0.9126], ["O", 0.9355, 0.7035, 0.9493], ["O", 0.9349, 0.4796, 0.8269], ["O", 0.7816, 0.6831, 0.5626], ["Hf", 0.6353, 0.3575, 0.6887], ["O", 0.8592, 0.6595, 0.4895], ["O", 0.1738, 0.0474, 0.5552], ["O", 0.1422, 0.1011, 0.4848], ["O", 0.5037, 0.6542, 0.8792], ["O", 0.9284, 0.1464, 0.5701], ["O", 0.9142, 0.0901, 0.6601], ["O", 0.9619, 0.2859, 0.9726], ["Sr", 0.4793, 0.0356, 0.6925], ["O", 0.8659, 0.9022, 0.981], ["O", 0.074, 0.8871, 0.9462], ["O", 0.0881, 0.8502, 0.6194], ["Sr", 0.7823, 0.2045, 0.6211], ["Sr", 0.0037, 0.2448, 0.6971], ["Sr", 0.6248, 0.1306, 0.8547], ["Sr", 0.8473, 0.952, 0.7074], ["Sr", 0.7278, 0.5424, 0.446], ["O", 0.559, 0.0137, 0.4125], ["Sr", 0.2209, 0.6698, 0.7384], ["O", 0.6591, 0.4514, 0.8438], ["Hf", 0.7579, 0.7849, 0.5137], ["O", 0.2203, 0.2234, 0.4173], ["O", 0.7559, 0.7163, 0.8736], ["Sr", 0.0024, 0.2477, 0.4407], ["Sr", 0.3647, 0.2897, 0.7701], ["O", 0.0088, 0.0419, 0.4109], ["Sr", 0.8593, 0.687, 0.8165], ["O", 0.4124, 0.1975, 0.5041], ["O", 0.2232, 0.2116, 0.8224], ["Sr", 0.1575, 0.5005, 0.8388], ["Sr", 0.0072, 0.4951, 0.9505], ["Sr", 0.6807, 0.1995, 0.4975], ["Hf", 0.5908, 0.8005, 0.8564], ["Hf", 0.1562, 0.8161, 0.836], ["O", 0.6003, 0.6962, 0.5006], ["Sr", 0.2757, 0.7504, 0.9313], ["O", 0.1836, 0.6898, 0.8747], ["O", 0.4277, 0.8909, 0.843], ["O", 0.4918, 0.777, 0.9584], ["Hf", 0.4887, 0.5026, 0.8501], ["O", 0.8881, 0.1358, 0.4876], ["O", 0.7451, 0.4089, 0.5011], ["Hf", 0.0117, 0.7539, 0.6581], ["O", 0.4676, 0.1219, 0.8062], ["O", 0.3436, 0.9058, 0.494], ["O", 0.3906, 0.4087, 0.8856], ["Hf", 0.9938, 0.0625, 0.526], ["O", 0.1212, 0.1168, 0.9894], ["O", 0.5226, 0.5108, 0.4218], ["Hf", 0.8266, 0.5128, 0.5387], ["O", 0.9282, 0.8924, 0.5277], ["O", 0.5989, 0.5261, 0.6766], ["O", 0.7107, 0.2693, 0.8965], ["Hf", 0.8234, 0.3686, 0.8538], ["Sr", 0.5065, 0.5648, 0.7427], ["Sr", 0.0846, 0.0717, 0.6174], ["O", 0.3686, 0.8412, 0.7282], ["O", 0.3808, 0.8772, 0.3889], ["Sr", 0.681, 0.6004, 0.9233], ["O", 0.1359, 0.6851, 0.799], ["Sr", 0.2149, 0.9943, 0.4286], ["O", 0.6366, 0.6206, 0.9904], ["O", 0.0277, 0.4921, 0.4208], ["O", 0.7386, 0.0973, 0.9648], ["Sr", 0.3237, 0.3264, 0.6733], ["O", 0.0685, 0.8002, 0.7082], ["O", 0.2918, 0.9929, 0.9596], ["O", 0.7058, 0.7472, 0.4153], ["O", 0.6872, 0.9359, 0.4899], ["O", 0.3209, 0.4732, 0.7226], ["O", 0.9834, 0.8686, 0.8382], ["Sr", 0.7624, 0.5933, 0.6327], ["Sr", 0.364, 0.3795, 0.461], ["Sr", 0.5236, 0.8332, 0.4503], ["O", 0.0019, 0.5949, 0.6317], ["Sr", 0.0936, 0.6319, 0.4656], ["O", 0.8211, 0.2141, 0.8248], ["Sr", 0.7841, 0.0029, 0.4342], ["O", 0.2827, 0.5565, 0.4905], ["O", 0.8727, 0.3699, 0.3863], ["Sr", 0.1847, 0.9807, 0.7368], ["Sr", 0.8842, 0.8748, 0.8997], ["O", 0.962, 0.1019, 0.7492], ["O", 0.5498, 0.2314, 0.6586], ["O", 0.8085, 0.4223, 0.5867], ["O", 0.1358, 0.2777, 0.643], ["Hf", 0.1315, 0.058, 0.9252], ["Sr", 0.0215, 0.0997, 0.8167], ["O", 0.7782, 0.4487, 0.9637], ["Sr", 0.5001, 0.9158, 0.7758], ["O", 0.2198, 0.9601, 0.8029], ["Hf", 0.8413, 0.2327, 0.9324], ["O", 0.4222, 0.1342, 0.8879], ["O", 0.1909, 0.9865, 0.8782], ["Sr", 0.3955, 0.6949, 0.5211], ["O", 0.9274, 0.3676, 0.8998], ["O", 0.8741, 0.875, 0.3826], ["O", 0.3701, 0.3746, 0.3887], ["O", 0.2036, 0.7564, 0.4181], ["O", 0.6494, 0.021, 0.7321], ["O", 0.2172, 0.5601, 0.9643], ["Hf", 0.373, 0.2702, 0.9199], ["O", 0.6546, 0.943, 0.8863], ["Sr", 0.7441, 0.1909, 0.7623], ["Sr", 0.0119, 0.7368, 0.5681], ["Sr", 0.0339, 0.4046, 0.5986], ["O", 0.497, 0.2137, 0.9599], ["O", 0.8095, 0.3365, 0.6794], ["O", 0.3989, 0.5042, 0.8041]]}, "definitions": "The barrier for holes is the channel's valence edge less the insulator's, and that for electrons is the insulator's conduction edge less the channel's. By our own rule, the glass's valence edge passes over one filled level for every 20 anions, which in oxides usually puts it 0.2 to 0.7 eV under the highest, and with nitrogen can put it further. Its conduction edge passes over up to as many empty levels that are spread over fewer than ten atoms.", "run_times": ["r²SCAN and HSE06 on the channel's crystal in our DFT code (8 atoms): 26 s on 16 vCPUs (Intel Xeon).", "melt, quench and vibrations of the glass with PET-MAD, 6 runs (99 atoms): 1,727 to 2,499 s each on 4 vCPUs (AMD EPYC).", "r²SCAN relaxation of the glass in our DFT code, 6 runs (99 atoms): 224 to 1,028 s each on 16 vCPUs (AMD EPYC, Intel Xeon).", "levels of the glass in our DFT code, once with HSE06 and twice with dielectric-dependent PBE0, 6 runs (99 atoms): 492 to 1,170 s each on 16 vCPUs (AMD EPYC, Intel Xeon).", "melt and quench of the insulator on the channel with PET-MAD, 10 runs (212 atoms): 420 to 1,665 s each on 16 vCPUs (AMD EPYC, Intel Xeon).", "r²SCAN relaxation of the stack in our DFT code, 10 runs (212 atoms): 144 to 443 s each on 16 vCPUs (AMD EPYC, Intel Xeon)."]}